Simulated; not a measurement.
{"formula": "Zr3FeGa3Ge2", "space_group": "P-62m", "property": "orbital make-up of the electronic states", "method": {"name": "r²SCAN, with Löwdin's projections of the states", "program": "our DFT code", "known_error": "In our tests on 61 crystals, our DFT code and VASP agreed within 0.05 eV on a centre and 1 point on a share nine times in ten, but another choice of orbitals often changes a share by 10 to 60% of itself, and typically moves a centre by 0.1 eV, or by 0.3 for an early metal's d and 0.7 for a metal's p."}, "notes": ["Our DFT code projects the states on free atoms' orbitals, made orthogonal by Löwdin's method, and our own script averages over energy, so counts and shares are approximate.", "A shell's centre is the mean energy of the middle 80% of its filled states, over all its element's atoms, and its marks are the means around their 10% and 90% points. Its count includes its share of the bonds, so a formally empty shell has one too.", "Energies are from the Fermi level, and states are counted down to −12 eV, or −17 for Zr 4d, Ga 4s, Ga 4p, Ge 4s and Ge 4p. A shell may have gaps between its marks, so its centre is a mean and needn't be a level. Weight in a distant band can pull a mark far out, and the centre too.", "Densities of states are of both spins, and are converged to about 5%, except beside narrow peaks and in dips. Those at the Fermi level are averaged over about 0.1 eV, so beside a steep edge they take in its tail.", "The rest of the states lies in shells that aren't named, such as most elements' outer s, or in no orbital, as between the atoms. Most metals' empty p shells aren't projected on, so their neighbours' counts and shares take in part of that weight.", "The remaining notes are on the crystal's structure and ground state.", "r²SCAN puts the magnetic metals Cr, Fe and Co too low in energy beside many of their compounds, so one that has been made can seem unstable, most of all where that element is among its competing phases.", "A non-collinear magnetic order, of which none was calculated, may be lower.", "r²SCAN can give a metal moments that are too large, or that the real one lacks, and can choose the wrong order."], "structure": {"cell": {"a": 6.707, "c": 3.913}, "sites": [["Zr", "3f", 0.3893, 0, 0], ["Fe", "1a", 0, 0, 0], ["Ga", "3g", 0.7638, 0, 0.5], ["Ge", "2d", "1/3", "2/3", 0.5]], "relaxed_in": "r²SCAN", "starting_structure": "a calculated one from the Alexandria database"}, "values": {"filled_shells": {"Zr 4d": {"electrons_per_atom": 3.2, "centre_eV": -2.68, "lower_mark_eV": -6.9, "upper_mark_eV": -0.5}, "Fe 3d": {"electrons_per_atom": 6.9, "centre_eV": -2.09, "lower_mark_eV": -3.7, "upper_mark_eV": -0.9}, "Ga 4s": {"electrons_per_atom": 1.0, "centre_eV": -7.58, "lower_mark_eV": -10.9, "upper_mark_eV": -3.0}, "Ga 4p": {"electrons_per_atom": 2.2, "centre_eV": -4.27, "lower_mark_eV": -9.4, "upper_mark_eV": -1.4}, "Ge 4s": {"electrons_per_atom": 1.2, "centre_eV": -9.82, "lower_mark_eV": -11.5, "upper_mark_eV": -5.5}, "Ge 4p": {"electrons_per_atom": 3.0, "centre_eV": -3.9, "lower_mark_eV": -7.4, "upper_mark_eV": -1.8}}, "states_at_the_fermi_level_per_eV_per_atom": 0.53, "mean_states_per_eV_per_atom_in_ranges_from_the_fermi_level": {"−1.5 to 0 eV": 0.45, "−0.3 to 0 eV": 0.4, "0 to 0.3 eV": 0.72, "0 to 1.5 eV": 0.6}, "shares_at_the_fermi_level_percent": {"Zr 4d": 61, "Fe 3d": 16, "Ga 4p": 11, "Ge 4p": 4, "Ga 4s": 1, "Ge 4s": 1, "the rest": 6}, "states_at_the_fermi_level_per_eV_per_atom_of_its_element": {"Zr 4d": 0.98, "Fe 3d": 0.76, "Ga 4s": 0.021, "Ga 4p": 0.17, "Ge 4s": 0.017, "Ge 4p": 0.1}}, "ground_state": {"method": "r²SCAN", "program": "our DFT code", "energy_above_hull_meV_per_atom": 110, "magnetic_order": "antiferromagnetic"}, "notes_on_the_results": {"notes": ["Within 1.5 eV of the Fermi level the density of states, per eV and atom and averaged over about 0.1 eV, is highest (0.87) at the lower end of that range. Within 1.5 eV of the Fermi level it is lowest (0.24) at −0.65 eV."]}, "run_times": {"this_property": ["Our DFT code, r²SCAN single point with density of states (18 atoms, 180 k-points, 1,296-point k-mesh for the density of states, spin-polarised): 62 s on 16 vCPUs (AMD EPYC)."]}}